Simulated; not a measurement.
{"formula": "Th2BeSiC", "space_group": "P2_1/m", "property": "plasma frequency and Fermi velocity", "method": {"name": "r²SCAN", "program": "The DFT code and BoltzTraP2 26.3.1", "known_error": "In our tests on 28 metals, its plasma frequencies missed the measured ones by 13% in the median and were mostly too high, most of all in the magnets Fe and FeSn, at 1.7 and 2.6 times the measured."}, "notes": ["BoltzTraP2 interpolated the bands from 757 irreducible k-points. The sums over the Fermi surface are at 300 K, without spin–orbit coupling. The plasma frequency is Drude's, unscreened. All electrons are taken to have one mean free path λ, which isn't calculated. Correlations that make electrons heavier are left out."], "structure": {"cell": {"a": 6.407, "b": 3.864, "c": 8.393, "beta": 108.55}, "sites": [["Th", "2e", 0.2088, 0.25, 0.3909], ["Th", "2e", 0.2262, 0.25, 0.9642], ["Be", "2e", 0.543, 0.25, 0.7514], ["Si", "2e", 0.6633, 0.25, 0.2977], ["C", "2e", 0.8286, 0.25, 0.8245]], "relaxed_in": "r²SCAN", "starting_structure": "a calculated one from the Alexandria database"}, "values": {"plasma_frequency_eV": 2.33, "rms_fermi_velocity_1e5_m_per_s": 3.52, "resistivity_times_mean_free_path_1e-16_ohm_m2": 33.8, "lowest_plasma_frequency_eV": 2.27, "highest_plasma_frequency_eV": 2.4, "resistivity_times_mean_free_path_along_best_axis_1e-16_ohm_m2": 31.1, "resistivity_times_mean_free_path_along_worst_axis_1e-16_ohm_m2": 35.3}, "ground_state": {"method": "r²SCAN", "program": "dft", "energy_above_hull_meV_per_atom": 0, "magnetic_order": "none"}, "notes_on_the_results": {"notes": ["The plasma frequency is 2.40 eV at 5° from a, 2.31 along b and 2.27 at 5° from the normal to the ab plane, with a root mean square of 2.33. On their own k-mesh, these sums have 0.33 states per eV and atom at the Fermi level.", "The resistivity times λ is 31.1 × 10⁻¹⁶ Ω m² at 20° from a and 35.3 across that direction, with a harmonic mean of 33.8."]}, "run_times": {"this_property": ["r²SCAN single point with band energies, 5 runs (10 atoms, 240 k-points): from 6 s (bands at 112 k-points) to 29 s (bands at 757 k-points) on 16 vCPUs, summing to 77 s.", "BoltzTraP2, band interpolation and Boltzmann transport, 3 runs (10 atoms, 4 bands): from 2 s (112 irreducible k-points) to 4 s (757 irreducible k-points) on 4 vCPUs (AMD EPYC), summing to 8 s.", "Together these used 21 vCPU-minutes."]}}